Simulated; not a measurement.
{"material": "amorphous Ga₂₁Se₇₉", "nominal_atomic_percent": {"Ga": 21.0, "Se": 79.0}, "how_its_cells_were_made": "A learned potential (a NEP) cooled 6 melts of about 100 atoms (starting temperature 1200 K) at 0.7 K/ps, under 0.3 GPa, and another, PET-MAD, annealed them. VASP, in r²SCAN+rVV10 without spin, then relaxed each glass's atoms and volume at 0 K. The melts were cooled under a load, which was chosen to bring six trial glasses near their measured densities. So fast a quench leaves more disorder than a real glass has, and the composition may really crystallise or unmix.", "cell": "Number 5 of 6. One cell's values scatter about the glass's.", "atoms_in_the_cell": {"Ga": 22, "Se": 81}, "structure": {"method": "A learned potential's quench, last relaxed in r²SCAN+rVV10 by our DFT code.", "cubic_cell_side_angstrom": 14.272, "positions_angstrom": {"Ga": [[2.87, 10.43, 8.04], [7.18, 2.22, 12.45], [0.38, 8.81, 7.17], [6.16, 14.23, 1.56], [0.05, 3.4, 4.3], [12.01, 13.62, 12.53], [7.56, 13.68, 6.51], [2.14, 5.47, 6.88], [0.8, 9.12, 11.22], [2.12, 8.41, 1.44], [2.82, 2.08, 2.18], [3.55, 8.33, 5.14], [5.72, 2.31, 4.24], [3.66, 4.97, 3.56], [3.95, 9.42, 12.59], [6.4, 2.33, 8.89], [4.37, 13.39, 8.93], [13.82, 14.21, 2.53], [3.63, 1.79, 11.64], [5.02, 10.54, 1.71], [6.12, 10.15, 9.92], [5.58, 12.85, 12.68]], "Se": [[8.79, 3.59, 13.69], [8.83, 7.44, 7.34], [2.3, 3.72, 5.22], [10.5, 9.34, 13.62], [4.01, 6.91, 7.0], [10.76, 0.58, 4.51], [12.74, 9.68, 11.32], [1.34, 2.52, 12.09], [5.77, 10.64, 13.61], [1.99, 10.69, 12.47], [13.3, 2.04, 5.99], [13.86, 13.6, 10.97], [10.97, 6.49, 12.24], [3.79, 7.44, 14.15], [3.69, 0.04, 1.04], [13.26, 8.5, 3.03], [9.08, 9.76, 7.91], [10.69, 0.04, 8.15], [6.39, 12.18, 2.74], [0.33, 13.15, 0.54], [8.95, 6.45, 3.8], [12.79, 5.54, 7.4], [10.25, 10.54, 2.84], [12.61, 10.72, 3.13], [0.4, 2.2, 2.19], [13.96, 5.55, 9.43], [4.06, 1.49, 9.2], [2.36, 7.04, 3.52], [5.79, 8.98, 4.57], [11.77, 7.76, 10.37], [6.86, 1.65, 6.51], [8.05, 1.5, 10.33], [8.41, 9.45, 10.11], [11.72, 1.52, 13.56], [10.29, 7.35, 5.51], [5.91, 8.36, 2.31], [8.86, 12.83, 8.27], [11.35, 4.12, 2.33], [12.97, 5.25, 3.6], [10.14, 12.53, 11.44], [4.85, 8.34, 10.69], [7.28, 14.22, 13.65], [3.65, 4.09, 1.38], [7.33, 1.72, 2.61], [3.82, 0.83, 3.98], [1.84, 8.48, 9.09], [12.42, 9.5, 7.39], [5.29, 12.6, 6.71], [2.68, 6.04, 12.53], [2.68, 10.63, 2.0], [7.42, 7.13, 13.56], [11.66, 2.82, 11.62], [5.69, 4.64, 4.75], [8.76, 13.45, 4.29], [6.15, 12.54, 10.36], [0.36, 13.1, 4.51], [9.76, 5.3, 9.15], [0.18, 1.47, 10.34], [1.63, 4.32, 8.92], [2.22, 12.47, 8.97], [9.5, 11.24, 4.92], [8.82, 8.46, 0.7], [5.11, 3.37, 12.52], [14.1, 8.05, 0.82], [3.41, 13.88, 12.86], [0.58, 6.95, 12.34], [9.5, 4.2, 3.79], [12.35, 13.13, 7.0], [9.38, 11.5, 13.36], [0.9, 0.61, 5.9], [9.61, 3.87, 7.49], [1.94, 10.12, 5.79], [7.32, 5.11, 0.45], [5.32, 10.31, 7.52], [12.81, 11.48, 8.64], [12.6, 12.08, 14.26], [7.55, 5.41, 10.25], [0.13, 6.67, 6.03], [6.22, 4.7, 8.55], [11.41, 14.21, 2.32], [12.47, 4.72, 12.7]]}}, "density": {"method": "The volume that VASP's r²SCAN+rVV10 gave after the learned potential's quench.", "known_error": "It was about 4% under the measured density in 32 chalcogenide glasses and films.", "g_per_cm3": 4.53}, "thermal_conductivity": {"method": "Calculated by the harmonic theory of Allen and Feldman, in r²SCAN+rVV10 without spin, by our plane-wave PAW DFT code. That relaxed the cell's atoms again at its volume, to 0.003 eV/Å, and found its force constants by perturbation theory, at 420 eV and Γ. They were interpolated to 4×4×4 wavevectors. The long-ranged forces of the Born charges are left out in this cell, where the filled and empty levels at that k-point, which may be a defect's, lie within 0.5 eV, and the levels there are smeared by 0.05 eV. A mode's diffusivity sums its couplings to the others by the heat flux, and we gave that sum's delta function a Gaussian's standard deviation of 0.36 meV, which is four spacings of the lower half of the modes. The modes have Bose–Einstein statistics, and the structure is frozen at every temperature. Anharmonicity, the long free paths of sound waves, any electrons' heat and a film's interfaces are left out.", "known_error": "It usually reads low, and it failed its check on changes. For about 35 chalcogenide glasses and films at room temperature, it gave a median of about 0.75 of the measured value, and 0.6 to 1.15 for eight in ten. Most bulk selenides read about 0.7, as did Ge₂Sb₂Te₅, the best-measured film, while one laboratory's films and two Te-rich glasses mostly read high. It followed the changes among bulk Ge–Ga–Se glasses, but among like tellurides it did worse than assuming none. Other temperatures are unchecked, and many such glasses soften or crystallise below 600 K.", "at_300_k_w_per_m_k": 0.171, "along_x_y_and_z_at_300_k_w_per_m_k": [0.156, 0.19, 0.165], "by_temperature_w_per_m_k": {"100 K": 0.155, "150 K": 0.164, "200 K": 0.167, "250 K": 0.169, "300 K": 0.171, "400 K": 0.172, "500 K": 0.172, "600 K": 0.172}}, "run_times": ["r²SCAN+rVV10 relaxation, perturbation theory and Allen–Feldman sums in our DFT code (103 atoms): 4,545 s on 16 vCPUs (AMD EPYC)."]}